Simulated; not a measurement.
{"formula": "CdGaAlSe4", "space_group": "I-4", "property": "relaxed structure and formation energy", "method": {"name": "r²SCAN+rVV10", "program": "dft", "known_error": "On compounds with a large volume per atom in our tests, it missed measured formation enthalpies by 0.06 eV per atom and volumes by 1.7% on average. Its competing phases and elements may have used any of our builds. Put on one zero, their energies agreed within 0.13 meV per atom in nine of ten, but about one magnetic run in fifty ended in another state."}, "notes": ["A learned potential took the relaxation's first steps, and DFT finished it. No distortion of lower symmetry was looked for, except any that an order of spins or orbitals brings, so the crystal may be unstable against one.", "The hull is built from a list of measured and predicted phases of these elements, in the same method. Most of those were relaxed by a learned potential and then loosely by DFT, which in a few left the potential's cell as it was.", "Our list of phases has no other structure of this formula, so none was compared.", "The gap in r²SCAN+rVV10 is typically 20 to 30% too narrow, by our tests."], "structure": {"cell": {"a": 5.775, "c": 10.701}, "sites": [["Cd", "2a", 0, 0, 0], ["Ga", "2b", 0, 0, 0.5], ["Al", "2c", 0, 0.5, 0.25], ["Se", "8g", 0.2275, 0.2373, 0.6393]], "relaxed_in": "r²SCAN+rVV10", "before_relaxation": {"source": "a calculated one, made by putting other elements into a structure from the Materials Project or the Crystallography Open Database and relaxing it with the learned potential PET-OMat", "space_group": "I-4", "cell": {"a": 5.853, "c": 10.941}, "sites": [["Cd", "2a", 0, 0, 0], ["Ga", "2b", 0, 0, 0.5], ["Al", "2c", 0, 0.5, 0.25], ["Se", "8g", 0.2295, 0.2362, 0.6392]]}}, "values": {"formation_energy_eV_per_atom": -0.843, "energy_above_hull_meV_per_atom": 1, "cohesive_energy_eV_per_atom": 3.55, "band_gap_eV": 2.19, "gap_is_direct": true, "least_direct_gap_eV": 2.19, "density_g_per_cm3": 4.89, "volume_Å3_per_atom": 25.49, "magnetic_order": "none", "dimensions_of_bonding": 3, "is_polar": false, "nearest_neighbours_Å": {"Al–Se": 2.4, "Ga–Se": 2.41, "Cd–Se": 2.65}, "neighbours": {"Cd": "4 Se at 2.65 Å [CdSe₄ tetrahedron]", "Ga": "4 Se at 2.41 Å [GaSe₄ tetrahedron, angles 104 to 112°]", "Al": "4 Se at 2.40 Å [AlSe₄ tetrahedron, angles 104 to 121°]", "Se": "1 Al at 2.40 Å, 1 Ga at 2.41 Å and 1 Cd at 2.65 Å"}, "shortest_distances_of_other_pairs_Å": {"Cd–Al": 3.94, "Ga–Al": 3.94}, "lowest_mixture_of_other_formulas": [{"formula": "CdAl2Se4", "space_group": "I-4", "share_of_atoms": 0.5, "formation_energy_eV_per_atom": -0.955, "structure_is_from": "the Materials Project"}, {"formula": "CdGa2Se4", "space_group": "I-4", "share_of_atoms": 0.5, "formation_energy_eV_per_atom": -0.733, "structure_is_from": "the Materials Project"}], "energy_above_that_mixture_meV_per_atom": 1}, "notes_on_the_results": {"notes": ["Through its 4 Se, Cd shares corners with 4 Ga and 4 Al. Through its 4 Se, Ga shares corners with 4 Cd and 4 Al. Through its 4 Se, Al shares corners with 4 Cd and 4 Ga.", "The formation energy is relative to hcp Cd, α-Ga, fcc Al and trigonal Se.", "The relaxed crystal is itself among the listed phases, one from OQMD.", "No moments survive from a start with parallel spins.", "The band gap is direct, at Γ."]}, "run_times": {"relaxation_and_ground_state": ["The learned potential PET-MAD, first guess at the structure, which DFT may not use (7 atoms): 10 s on 4 vCPUs (AMD EPYC).", "r²SCAN+rVV10 single point, 2 runs (7 atoms): 14 s (4×4×4 k-mesh, spin-polarised) and 17 s (245 k-points) on 4 vCPUs (Intel Xeon 6975P-C).", "r²SCAN+rVV10 relaxation (7 atoms, 4×4×4 k-mesh, 5 steps): 12 s on 4 vCPUs (AMD EPYC).", "r²SCAN+rVV10 single point with band energies, 2 runs (7 atoms, 4×4×4 k-mesh): 7 s (bands at 3 k-points) and 19 s (bands at 62 k-points) on 4 vCPUs (Intel Xeon).", "Together these used 5.3 vCPU-minutes."]}}